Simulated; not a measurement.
{"material": "amorphous Zr₅₃Sr₄₇ oxynitride with 17% N", "nominal_atomic_percent": {"N": 9.95, "O": 48.56, "Sr": 19.5, "Zr": 21.99}, "how_its_cells_were_made": "The learned potential PET-MAD-S 1.6 cooled 6 melts of about 100 atoms (starting temperature 4100 to 4500 K) at 90 to 99 K/ps, with its pressure corrected to DFT's, to 45% of their starting temperature, and then to 300 K in a few ps. VASP, in r²SCAN+rVV10 without spin, then relaxed each glass's atoms and volume at 0 K. Springs kept the hot anions from pairing. So fast a quench leaves more disorder than a real glass has, and the composition may really crystallise or unmix.", "cell": "Number 3 of 6. One cell's values scatter about the glass's.", "atoms_in_the_cell": {"N": 10, "O": 49, "Sr": 20, "Zr": 22}, "structure": {"method": "A learned potential's quench, last relaxed in r²SCAN+rVV10 by our DFT code.", "cubic_cell_side_angstrom": 11.879, "positions_angstrom": {"N": [[9.23, 7.48, 0.39], [7.9, 11.34, 9.09], [7.51, 2.69, 9.37], [2.0, 3.85, 4.18], [2.54, 6.41, 2.69], [9.54, 7.1, 6.46], [9.83, 1.26, 7.04], [1.55, 11.87, 11.32], [7.02, 4.9, 11.63], [11.7, 5.67, 2.41]], "O": [[5.14, 8.99, 7.84], [8.13, 1.69, 3.33], [10.82, 11.64, 1.45], [3.14, 6.32, 11.82], [0.58, 11.07, 7.98], [2.57, 9.05, 0.54], [11.7, 9.84, 5.17], [8.99, 1.83, 0.49], [7.43, 11.12, 1.54], [11.38, 8.72, 2.47], [10.87, 9.11, 10.14], [9.97, 4.26, 7.89], [5.81, 1.97, 11.75], [4.42, 4.19, 1.64], [3.48, 11.35, 8.9], [6.31, 0.97, 6.94], [5.64, 7.04, 0.95], [6.44, 8.55, 10.56], [1.21, 3.91, 0.12], [2.91, 7.32, 8.58], [5.29, 3.57, 4.2], [0.63, 1.64, 6.79], [4.56, 11.0, 0.28], [8.56, 6.86, 9.69], [0.19, 6.87, 11.64], [11.65, 6.75, 8.78], [7.83, 4.3, 5.76], [0.69, 6.73, 5.75], [5.98, 6.36, 7.31], [7.63, 9.31, 5.57], [10.74, 4.81, 5.16], [3.15, 1.07, 1.9], [0.66, 4.3, 7.77], [11.46, 1.55, 9.65], [9.06, 5.32, 2.93], [9.36, 10.8, 3.64], [4.0, 5.9, 5.37], [2.52, 2.22, 9.22], [9.13, 7.78, 3.77], [6.73, 6.21, 4.27], [5.64, 0.25, 4.39], [4.3, 8.85, 3.03], [2.98, 8.9, 6.17], [3.45, 1.27, 5.81], [11.45, 0.62, 4.39], [9.89, 10.33, 6.95], [5.06, 3.47, 6.91], [4.2, 4.23, 10.3], [1.5, 10.8, 2.73]], "Sr": [[1.96, 8.61, 4.08], [7.8, 11.63, 5.24], [7.79, 4.95, 8.42], [7.49, 8.75, 8.17], [1.94, 5.36, 9.7], [11.54, 1.83, 0.12], [4.02, 9.19, 10.08], [5.52, 0.7, 2.03], [7.05, 4.18, 2.54], [10.31, 11.18, 9.33], [4.31, 10.89, 6.66], [6.72, 8.58, 3.37], [6.73, 10.88, 11.18], [0.19, 9.5, 0.28], [4.95, 2.19, 9.04], [0.9, 8.66, 7.54], [3.14, 2.45, 11.79], [1.9, 1.28, 3.92], [9.74, 2.67, 4.87], [2.5, 3.3, 6.77]], "Zr": [[5.84, 5.05, 5.81], [5.24, 1.89, 5.44], [11.35, 11.77, 6.34], [2.73, 11.18, 0.98], [1.77, 0.4, 9.29], [0.62, 5.37, 4.22], [11.12, 5.76, 7.1], [10.46, 7.27, 10.39], [7.96, 1.13, 8.13], [7.5, 2.85, 11.32], [4.9, 5.16, 11.85], [11.24, 2.64, 8.02], [4.13, 7.51, 7.06], [3.61, 4.83, 3.53], [8.9, 0.35, 2.03], [7.43, 7.04, 11.45], [1.27, 5.69, 0.98], [9.6, 8.92, 5.5], [8.74, 5.93, 4.82], [10.16, 7.03, 2.15], [11.38, 10.67, 3.24], [3.77, 7.76, 1.52]]}}, "density": {"method": "The volume that VASP's r²SCAN+rVV10 gave after the learned potential's quench.", "known_error": "It was 4% from the measured density (root mean square) in 45 oxide glasses and dense films.", "g_per_cm3": 4.64}, "thermal_conductivity": {"method": "Calculated by the harmonic theory of Allen and Feldman, in r²SCAN+rVV10 without spin, by our plane-wave PAW DFT code. That relaxed the cell's atoms again at its volume, to 0.003 eV/Å, and found its force constants by perturbation theory, at 500 eV and Γ. They were interpolated to 4×4×4 wavevectors, with the long-ranged forces of the Born charges. A mode's diffusivity sums its couplings to the others by the heat flux, and we gave that sum's delta function a Gaussian's standard deviation of 0.9 meV, which is four spacings of the lower half of the modes. The modes have Bose–Einstein statistics, and the structure is frozen at every temperature. Anharmonicity, the long free paths of sound waves, any electrons' heat and a film's interfaces are left out.", "known_error": "It usually reads low, and it failed its check on films. For about 55 bulk oxide glasses at room temperature, it gave a median 0.8 of the measured value, and 0.65 to 1.1 for eight in ten. About a quarter of those were measured as diffusivities, which we multiplied by our own heat capacities. For 19 oxide and nitride films the median was 0.8 too, but that range was 0.5 to 1.6, and it predicted the changes between one laboratory's films no better than assuming none. In–Zn and In–Ga–Zn oxides read 0.45 to 0.75, and no oxide of Hf or Zr could be checked. Other temperatures are nearly unchecked, and the cold values can be much lower still, as Si₃N₄'s was at 100 K.", "cautions": ["Some of these results are doubtful; see the notes after them."], "at_300_k_w_per_m_k": 0.704, "along_x_y_and_z_at_300_k_w_per_m_k": [0.718, 0.711, 0.683], "by_temperature_w_per_m_k": {"100 K": 0.423, "150 K": 0.54, "200 K": 0.617, "250 K": 0.668, "300 K": 0.704, "400 K": 0.747, "500 K": 0.77, "600 K": 0.784}, "notes_on_the_results": {"cautions": ["In this cell, some interpolated modes away from Γ are imaginary, and are left out."]}}, "dielectric_response": {"method": "Perturbation theory in r²SCAN+rVV10 by our DFT code, on a shifted 2×2×2 mesh, with the ions' part from the harmonic modes at Γ. One soft mode can dominate that part in a cell.", "known_error": "These weren't themselves checked against measurements. In 356 oxide cells both constants were a median 2% above those of a method in VASP, whose static constant erred by about 25% against measured oxides. That one was 1.6 to 1.8 times too high for five of nine films with much La or Zr, and only 0.4 to 0.6 of the four highest measured constants, those of Nb₂O₅, SrTa₂O₆, LaLuO₃ and a bismuth borate.", "electronic_dielectric_constant": 3.97, "static_dielectric_constant": 17.3, "mean_born_charges_e": {"N": -2.84, "O": -2.37, "Sr": 2.51, "Zr": 4.29}}, "run_times": ["r²SCAN+rVV10 relaxation, perturbation theory with a field and Allen–Feldman sums in our DFT code (101 atoms): 868 s on 16 vCPUs (AMD EPYC)."]}